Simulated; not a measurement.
{"formula": "Ba5Sn2Bi", "space_group": "I4/mcm", "property": "orbital make-up of the electronic states", "method": {"name": "r²SCAN, with Löwdin's projections of the states", "program": "our DFT code", "known_error": "In our tests on 61 crystals, our DFT code and VASP agreed within 0.05 eV on a centre and 1 point on a share nine times in ten, but another choice of orbitals often changes a share by 10 to 60% of itself, and typically moves a centre by 0.1 eV, or by 0.3 for an early metal's d and 0.7 for a metal's p."}, "notes": ["Our DFT code projects the states on free atoms' orbitals, made orthogonal by Löwdin's method, and our own script averages over energy, so counts and shares are approximate.", "A shell's centre is the mean energy of the middle 80% of its filled states, over all its element's atoms, and its marks are the means around their 10% and 90% points. Its count includes its share of the bonds, so a formally empty shell has one too.", "Energies are from the valence-band top, and states are counted down to −17 eV. A shell may have gaps between its marks, so its centre is a mean and needn't be a level. Weight in a distant band can pull a mark far out, and the centre too.", "The shares of the highest filled and the lowest empty state are means over any states that are degenerate with them. Those within 0.3 eV can differ, since a flatter band nearby can outweigh that state.", "The rest of the states lies in shells that aren't named, such as most elements' outer s, or in no orbital, as between the atoms. Most metals' empty p shells aren't projected on, so their neighbours' counts and shares take in part of that weight.", "The empty d shell of Ba is projected on for the shares, and not for the counts.", "The d shell of Ba is wide enough to take in part of the neighbours' states, so its weight in the filled states can be too high.", "These states are calculated without spin–orbit coupling, which would split Ba 5p, Bi 6p and Sn 5p.", "The remaining notes are on the crystal's structure and ground state.", "Without spin–orbit coupling, the gap in r²SCAN of a compound of Pb, Bi or Po can be far wider than the real one, as it is in PbTe and Bi₂Te₃.", "r²SCAN can choose the wrong magnetic order, or give one to a crystal that really has none."], "caution": "The crystal's structure or ground state is in some doubt; see the notes after the results.", "values": {"filled_shells": {"Ba 5p": {"electrons_per_atom": 6.0, "centre_eV": -14.35, "lower_mark_eV": -14.7, "upper_mark_eV": -14.2}, "Sn 5s": {"electrons_per_atom": 1.7, "centre_eV": -6.66, "lower_mark_eV": -7.6, "upper_mark_eV": -5.3}, "Sn 5p": {"electrons_per_atom": 4.0, "centre_eV": -1.27, "lower_mark_eV": -3.6, "upper_mark_eV": -0.5}, "Bi 6s": {"electrons_per_atom": 1.9, "centre_eV": -10.24, "lower_mark_eV": -10.3, "upper_mark_eV": -10.2}, "Bi 6p": {"electrons_per_atom": 4.9, "centre_eV": -1.77, "lower_mark_eV": -2.3, "upper_mark_eV": -1.1}}, "shares_within_0.3_eV_of_the_valence_band_top_percent": {"Ba 5d": 53, "Sn 5p": 22, "Bi 6p": 4, "Sn 5s": 2, "the rest": 19}, "shares_within_0.3_eV_of_the_conduction_band_bottom_percent": {"Ba 5d": 76, "Sn 5p": 10, "Sn 5s": 1, "Bi 6p": 1, "the rest": 12}, "shares_of_the_highest_filled_state_percent": {"Ba 5d": 62, "Sn 5p": 11, "Bi 6p": 6, "Sn 5s": 2, "the rest": 18}, "shares_of_the_lowest_empty_state_percent": {"Ba 5d": 82, "Sn 5p": 5, "Sn 5s": 1, "the rest": 12}}, "structure": {"cell": {"a": 9.18, "c": 16.662}, "sites": [["Ba", "4c", 0, 0, 0], ["Ba", "16l", 0.172, 0.672, 0.1441], ["Sn", "8h", 0.3837, 0.8837, 0], ["Bi", "4a", 0, 0, 0.25]], "relaxed_in": "r²SCAN", "starting_structure": "a calculated one from the Alexandria database"}, "ground_state": {"method": "r²SCAN", "program": "our DFT code", "energy_above_hull_meV_per_atom": 1, "magnetic_order": "antiferromagnetic"}, "notes_on_the_results": {"notes": ["The highest energy at which Ba 5p holds most of the states is −14.12 eV, and the next band begins 3.75 eV above that.", "The remaining notes are on the crystal's structure and ground state.", "Each spin is spread over several atoms or lies between them. The spin density's absolute value adds up to 0.93 μB per formula unit, and the moments within atomic spheres, without their signs, to 0.22. The state that counts as parallel spins has a net moment of 1.00 μB per formula unit.", "The ground state's band edges weren't searched for again with spin–orbit coupling, so its gap with that may be too wide."]}, "run_times": {"this_property": ["Our DFT code, r²SCAN single point with density of states, 2 runs (32 atoms, 48 k-points, 144-point k-mesh for the density of states, spin-polarised): 9.4 to 12 min each on 16 vCPUs (Intel Xeon).", "Of these, the runs added for the analysis of the shells (methods run: r²SCAN) used 3.1 vCPU-hours.", "A calculation may also rest on runs that weren't added for it."]}}